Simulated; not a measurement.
{"material": "amorphous SiO₂/largely crystalline HfO₂ with an oxide layer of 50% Gd and 50% Ge", "family": "dipole layers between amorphous silica and largely crystalline hafnia", "design": {"dopant": "Ge", "codopant": "Gd", "share": 50}, "added_cations_1e14_per_cm2": {"Gd": 3.63, "Ge": 3.63}, "method": "Learned potentials made this structure. NEP89 quenched the two films, and PET-MAD relaxed them, and then, with every mass set to 25 u, melted the middle of the stack at 5000 K, held it at 3200 K for 4.5 ps, cooled it to 1400 K in 9 ps and then to 100 K, and relaxed it. r²SCAN in VASP at 420 eV (PAW, Γ point, dipole correction) then relaxed it for up to 12 steps, towards 0.12 eV/Å. Atoms tagged 0 stayed where the potentials put them, and those tagged 2 moved as one body. A threshold shift is the vacuum step of a blank, which is the same stack with a layer of HfO₂, less this stack's. The learned potential is poor for open 4f shells, so it melted Y in place of Gd, and only the DFT relaxation tells the two apart. There Gd is trivalent, with its 4f electrons held in the core, so their levels are left out of the gap. Our DFT code has no PAW file of Eu, Gd or Yb with 4f in the core, so VASP calculated these cells. The undoped ones are our DFT code's.", "check_against_measurements": "This method missed its check: for six elements, differences between mean shifts were 0.32 V off, where 0.25 was allowed and predicting no change gives 0.44. That supports a large change's direction, and not its size. The other quantities are unchecked. Measured with Gd alone, in other stacks: about −0.35 V from a cap of unknown dose, though +0.11 V without the gate's silicon overlayer (Caraveo-Frescas et al., Applied Physics Letters, 2012). No measured shift was compared for Ge.", "limits": "There is no silicon channel, gate metal or fixed charge, and the layer was put at the interface by hand. The potentials have no explicit long-range electrostatics. PET-MAD's energies favour large dipoles more than r²SCAN's do, so it probably exaggerates differences between layers. The slab's free faces can set its gap. The melt's height is fixed by an assumed volume for each oxide, which the added thickness mostly repeats.", "note": "This is one small glass. Its step scatters from glass to glass by 0.6 to 1.2 V, depending on the layer, so only the mean of many is a prediction. A state's shares are of its weight inside VASP's PAW spheres, and another division would give other shares.", "zero_of_the_shifts": "The blank only adds HfO₂ to HfO₂, which should shift nothing, yet its vacuum step lies 0.26 ± 0.05 V from that of the stack with no layer, for an unknown cause. So the zero of these shifts is unsure by about that much, and those from the blank were mostly more negative than the measured ones.", "threshold_shift_of_all_cells_V": {"mean": -0.28, "standard_error": 0.069, "cells": 125, "mean_from_the_stack_with_no_layer": -0.024}, "r2SCAN": {"vacuum_step_hafnia_less_silica_eV": -0.599, "slab_gap_eV": 4.164, "highest_filled_state_shares": {"Si": 0.0, "O": 0.95, "Hf": 0.05, "Gd": 0.0, "Ge": 0.0}, "lowest_empty_state_shares": {"Si": 0.03, "O": 0.37, "Hf": 0.29, "Gd": 0.07, "Ge": 0.24}, "threshold_shift_V": -1.376, "largest_force_left_eV_per_angstrom": 0.074, "dopants": {"Gd": {"effective_coordination_number": 5.17, "oxygen_bond_angstrom": 2.29, "share_of_its_oxygens_on_Si": 0.52, "share_of_its_oxygens_on_Hf": 0.71}, "Ge": {"effective_coordination_number": 3.97, "oxygen_bond_angstrom": 1.759, "share_of_its_oxygens_on_Si": 0.6, "share_of_its_oxygens_on_Hf": 0.33}}, "Si_O_Si_bridges": 36, "oxygens_on_one_Si": 24, "O_O_bonds": 0}, "structure_from_the_learned_potentials": {"cell_angstrom": [10.5, 10.5, 29.0], "elements": "Si Si O O O Si O Si Si O O Si O O Si O O O O O O Si O O Si Si Si Si O O O Si O O O O Si O Si O O O O O Si O O O Si O O Si O Si O O Si O O O Si O Si O O O O O Si O Si O O O O Hf O Hf O Hf O O Hf O Hf Hf O O Hf O O O Hf O Hf O Hf O O O Hf O Hf O Hf Hf O Hf O O O O O O O O O O O O Hf O O O O Hf Hf O O Hf O O O Hf Hf Hf O Hf O O Hf O O O O Gd O O Gd O O Ge O O O O Ge O Ge O Gd O Gd Ge O O", "tags": "0110110001000111101101101011110110011101111111001001001110100000110001002121111122221222211212122111112211122121112121212212121212222122211122111111111111111111111111", "positions_angstrom": [[5.265, 9.789, 6.109], [7.447, 5.812, 9.126], [0.472, 1.053, 18.821], [4.364, 3.748, 6.514], [8.418, 5.182, 10.253], [6.582, 7.334, 15.469], [2.082, 4.79, 7.165], [4.171, 7.804, 8.123], [0.012, 1.104, 6.836], [0.493, 0.748, 11.369], [4.382, 6.175, 7.842], [0.307, 8.926, 5.845], [2.952, 1.602, 7.319], [6.104, 2.161, 13.926], [9.918, 7.669, 11.063], [8.34, 2.397, 12.515], [4.963, 7.05, 12.247], [5.263, 8.869, 7.487], [6.445, 4.446, 12.759], [10.142, 1.48, 14.771], [6.665, 4.502, 8.635], [5.069, 6.79, 10.644], [1.761, 2.933, 9.035], [0.81, 10.486, 5.948], [7.219, 1.016, 16.865], [8.231, 9.89, 6.082], [10.124, 10.363, 14.656], [4.213, 7.022, 13.722], [8.236, 3.847, 14.567], [0.764, 6.71, 14.959], [0.596, 0.721, 8.334], [5.305, 4.083, 11.633], [10.283, 3.576, 11.172], [3.448, 6.298, 5.473], [4.139, 8.991, 5.183], [8.551, 7.76, 11.962], [2.071, 0.871, 11.535], [7.927, 2.164, 9.119], [2.056, 1.378, 8.652], [0.435, 8.406, 18.638], [9.44, 8.304, 9.638], [3.804, 5.755, 14.693], [6.519, 6.924, 9.891], [4.015, 3.655, 12.443], [9.997, 4.825, 10.203], [2.174, 2.018, 12.737], [1.498, 8.148, 5.054], [10.365, 4.466, 8.641], [7.267, 3.189, 13.418], [6.758, 9.815, 5.423], [2.825, 8.132, 7.264], [6.57, 2.982, 9.226], [8.307, 6.558, 7.934], [2.994, 7.885, 5.657], [4.124, 7.805, 9.758], [2.748, 0.873, 10.021], [2.908, 3.263, 13.515], [8.932, 0.849, 6.473], [9.165, 10.034, 13.392], [9.318, 9.075, 5.155], [3.603, 5.219, 6.734], [0.397, 2.699, 6.726], [4.455, 2.186, 7.121], [5.073, 0.924, 6.284], [6.051, 2.943, 10.78], [4.767, 5.201, 10.592], [5.297, 2.321, 8.52], [10.45, 8.149, 7.263], [1.056, 3.74, 7.834], [4.419, 0.165, 15.0], [9.045, 8.014, 8.092], [8.076, 9.159, 7.515], [2.136, 5.711, 23.887], [1.992, 4.113, 20.252], [9.132, 5.711, 23.883], [2.742, 8.177, 18.601], [3.423, 3.155, 15.045], [3.698, 5.264, 19.559], [2.248, 6.712, 19.901], [7.504, 0.858, 19.94], [9.125, 2.901, 23.943], [2.131, 0.46, 23.893], [0.383, 1.752, 23.521], [0.387, 0.499, 21.937], [1.946, 5.312, 15.558], [9.138, 9.59, 22.423], [9.137, 0.462, 23.894], [0.382, 3.225, 22.134], [3.884, 7.001, 23.519], [7.376, 7.113, 19.374], [5.281, 7.802, 14.636], [5.633, 8.15, 23.946], [7.393, 5.232, 19.732], [5.629, 0.46, 23.879], [3.317, 0.37, 16.676], [7.392, 0.493, 21.936], [2.135, 4.338, 22.415], [9.299, 4.684, 20.285], [4.525, 7.14, 18.875], [8.907, 2.166, 20.194], [0.063, 2.176, 16.803], [4.257, 9.66, 18.305], [9.129, 4.336, 22.417], [7.37, 5.747, 21.937], [0.428, 7.997, 16.442], [4.252, 0.672, 19.789], [2.785, 7.678, 13.461], [5.627, 4.34, 22.419], [2.136, 2.903, 23.943], [6.493, 9.827, 12.977], [2.134, 8.153, 23.945], [5.81, 9.736, 20.324], [2.083, 9.704, 20.128], [1.687, 1.293, 16.269], [7.388, 8.471, 22.134], [5.799, 1.839, 19.93], [5.629, 5.708, 23.897], [9.201, 9.828, 20.259], [3.872, 0.491, 21.932], [5.948, 2.006, 16.818], [5.634, 9.582, 22.416], [5.626, 2.901, 23.943], [7.258, 0.161, 15.475], [3.885, 8.467, 22.126], [0.609, 8.478, 11.747], [3.879, 1.751, 23.513], [8.612, 4.979, 16.356], [3.881, 3.215, 22.118], [7.583, 4.439, 17.896], [7.383, 7.0, 23.521], [0.387, 8.471, 22.124], [0.388, 5.748, 21.932], [7.376, 3.221, 22.124], [0.235, 2.776, 19.949], [0.387, 7.004, 23.515], [2.135, 9.589, 22.417], [3.888, 5.744, 21.935], [6.097, 8.457, 18.676], [9.587, 6.498, 17.159], [0.205, 3.701, 18.237], [7.379, 1.754, 23.515], [9.139, 8.151, 23.946], [6.535, 8.149, 16.822], [2.219, 9.106, 16.83], [7.118, 10.445, 18.137], [5.122, 3.925, 16.228], [9.807, 9.642, 16.069], [8.616, 1.806, 17.11], [0.354, 5.982, 19.225], [3.393, 1.563, 18.318], [2.844, 10.091, 12.165], [5.976, 0.417, 14.307], [5.544, 4.648, 20.245], [1.06, 9.625, 14.327], [1.821, 6.55, 17.328], [1.689, 4.351, 13.653], [0.325, 9.934, 19.575], [3.785, 4.634, 17.698], [7.938, 8.818, 13.22], [7.893, 7.722, 14.574], [10.265, 3.253, 13.511], [6.736, 5.73, 15.747], [9.224, 1.654, 10.701], [1.794, 8.941, 12.904], [0.088, 4.02, 15.752], [0.109, 6.21, 10.799]]}, "structure_after_r2SCAN": {"cell_angstrom": [10.5, 10.5, 29.0], "elements": "Si Si O O O Si O Si Si O O Si O O Si O O O O O O Si O O Si Si Si Si O O O Si O O O O Si O Si O O O O O Si O O O Si O O Si O Si O O Si O O O Si O Si O O O O O Si O Si O O O O Hf O Hf O Hf O O Hf O Hf Hf O O Hf O O O Hf O Hf O Hf O O O Hf O Hf O Hf Hf O Hf O O O O O O O O O O O O Hf O O O O Hf Hf O O Hf O O O Hf Hf Hf O Hf O O Hf O O O O Gd O O Gd O O Ge O O O O Ge O Ge O Gd O Gd Ge O O", "tags": "0110110001000111101101101011110110011101111111001001001110100000110001002121111122221222211212122111112211122121112121212212121212222122211122111111111111111111111111", "positions_angstrom": [[5.265, 9.789, 6.109], [7.473, 5.797, 9.116], [0.929, 0.746, 18.858], [4.364, 3.748, 6.514], [8.433, 5.173, 10.251], [6.811, 7.093, 15.475], [2.082, 4.79, 7.165], [4.171, 7.804, 8.123], [0.012, 1.104, 6.836], [0.519, 0.796, 11.498], [4.382, 6.175, 7.842], [0.307, 8.926, 5.845], [2.952, 1.602, 7.319], [6.354, 2.088, 14.106], [10.009, 7.614, 11.026], [8.449, 2.157, 12.528], [5.209, 7.077, 12.244], [5.263, 8.869, 7.487], [6.658, 4.307, 12.782], [10.418, 1.217, 14.842], [6.665, 4.502, 8.635], [5.151, 6.766, 10.656], [1.776, 2.933, 9.032], [0.81, 10.486, 5.948], [7.605, 0.742, 16.937], [8.231, 9.89, 6.082], [10.329, 10.106, 14.755], [4.432, 6.926, 13.699], [8.568, 3.712, 14.506], [1.017, 6.527, 14.903], [0.596, 0.721, 8.334], [5.513, 3.984, 11.651], [10.252, 3.492, 11.122], [3.448, 6.298, 5.473], [4.139, 8.991, 5.183], [8.64, 7.684, 11.905], [2.117, 0.784, 11.557], [7.997, 2.161, 8.938], [2.056, 1.378, 8.652], [0.872, 8.107, 18.624], [9.505, 8.292, 9.622], [4.015, 5.599, 14.551], [6.55, 6.924, 9.838], [4.28, 3.354, 12.422], [10.003, 4.78, 10.203], [2.32, 1.9, 12.766], [1.498, 8.148, 5.054], [10.365, 4.466, 8.641], [7.501, 3.068, 13.455], [6.758, 9.815, 5.423], [2.825, 8.132, 7.264], [6.638, 2.957, 9.14], [8.307, 6.558, 7.934], [2.994, 7.885, 5.657], [4.15, 7.748, 9.768], [2.72, 0.825, 10.013], [3.117, 3.151, 13.486], [8.932, 0.849, 6.473], [9.395, 9.789, 13.475], [9.318, 9.075, 5.155], [3.603, 5.219, 6.734], [0.397, 2.699, 6.726], [4.455, 2.186, 7.121], [5.073, 0.924, 6.284], [6.267, 2.902, 10.729], [4.888, 5.156, 10.716], [5.297, 2.321, 8.52], [10.45, 8.149, 7.263], [1.056, 3.74, 7.834], [4.704, 0.054, 15.084], [9.045, 8.014, 8.092], [8.076, 9.159, 7.515], [2.605, 5.379, 23.886], [2.482, 3.778, 20.289], [9.601, 5.379, 23.883], [3.17, 7.854, 18.568], [3.556, 3.112, 15.045], [4.166, 4.968, 19.626], [2.675, 6.378, 19.829], [8.006, 0.543, 19.961], [9.594, 2.57, 23.942], [2.6, 0.128, 23.892], [0.852, 1.42, 23.52], [0.856, 0.167, 21.937], [2.195, 5.111, 15.46], [9.607, 9.258, 22.423], [9.606, 0.13, 23.894], [0.851, 2.893, 22.134], [4.353, 6.669, 23.518], [7.79, 6.788, 19.361], [5.485, 7.62, 14.704], [6.102, 7.819, 23.946], [7.852, 4.915, 19.74], [6.098, 0.128, 23.879], [3.637, 0.112, 16.779], [7.861, 0.162, 21.936], [2.604, 4.006, 22.415], [9.738, 4.356, 20.297], [4.951, 6.846, 18.901], [9.404, 1.841, 20.231], [0.423, 1.963, 16.817], [4.663, 9.358, 18.319], [9.598, 4.004, 22.417], [7.839, 5.415, 21.936], [0.807, 7.789, 16.426], [4.745, 0.354, 19.82], [3.01, 7.568, 13.378], [6.096, 4.009, 22.419], [2.605, 2.571, 23.943], [6.699, 9.744, 13.028], [2.603, 7.821, 23.944], [6.259, 9.401, 20.341], [2.529, 9.348, 20.144], [2.045, 1.068, 16.313], [7.857, 8.139, 22.134], [6.292, 1.502, 19.966], [6.098, 5.377, 23.897], [9.648, 9.509, 20.271], [4.341, 0.16, 21.931], [6.342, 1.747, 16.899], [6.104, 9.25, 22.415], [6.095, 2.569, 23.943], [7.59, -0.044, 15.496], [4.354, 8.135, 22.126], [0.727, 8.399, 11.702], [4.348, 1.42, 23.512], [8.971, 4.832, 16.285], [4.35, 2.883, 22.118], [8.109, 4.212, 17.87], [7.852, 6.668, 23.52], [0.856, 8.139, 22.124], [0.857, 5.416, 21.931], [7.845, 2.889, 22.124], [0.727, 2.466, 19.967], [0.856, 6.673, 23.514], [2.604, 9.257, 22.417], [4.357, 5.412, 21.934], [6.509, 8.143, 18.704], [9.984, 6.284, 17.124], [0.697, 3.405, 18.259], [7.848, 1.422, 23.514], [9.608, 7.819, 23.946], [6.855, 7.897, 16.829], [2.592, 8.857, 16.848], [7.511, 10.136, 18.17], [5.459, 3.632, 16.219], [10.072, 9.373, 16.171], [9.014, 1.501, 17.206], [0.75, 5.666, 19.162], [3.795, 1.26, 18.416], [2.884, 9.988, 12.136], [6.262, 0.308, 14.406], [6.025, 4.34, 20.263], [1.258, 9.341, 14.4], [2.227, 6.293, 17.209], [1.89, 4.234, 13.523], [0.785, 9.623, 19.592], [4.256, 4.337, 17.8], [8.098, 8.663, 13.247], [8.081, 7.47, 14.517], [10.555, 2.909, 13.415], [7.002, 5.493, 15.762], [9.198, 1.534, 10.619], [1.922, 8.771, 12.892], [0.391, 3.791, 15.741], [0.174, 6.149, 10.755]]}, "run_times": ["melt and quench of 2 cells with the learned potential PET-MAD, 64 runs (166 atoms): 2,104 to 4,694 s each on 4 vCPUs (AMD EPYC, Intel Xeon).", "r²SCAN relaxation in VASP, 128 runs (166 atoms): 551 to 18,823 s each on 16 vCPUs (AMD EPYC, Intel Xeon).", "HSE06 single point in VASP, 4 runs (166 atoms): 1,430 to 2,333 s each on 16 vCPUs (AMD EPYC, Intel Xeon)."]}